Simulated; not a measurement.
{"formula": "Mg4P6N12Se", "space_group": "I-43m", "property": "Seebeck coefficient against doping and temperature", "of": {"carriers": "holes"}, "method": {"name": "Boltzmann equation at a constant relaxation time, on r²SCAN's bands with spin–orbit coupling", "program": "The DFT code and BoltzTraP2 26.3.1", "known_error": "In our only tests with gaps over 1 eV in r²SCAN, on three oxides and TiCoSb, whose gaps reach 2.2 eV, it fell short of all 14 measured coefficients, typically by a third."}, "notes": ["BoltzTraP2 interpolated the bands from 43 k-points that symmetry leaves distinct, and misses further points near the edges by about 2 meV.", "Each mass is that of one parabolic band with as many holes and the same conductivity or Seebeck coefficient.", "While one sign of carrier conducts, the coefficient depends on how the relaxation time changes with energy, and not on its length. The second set of values has scattering in proportion to the density of states, which in doped crystals missed measurements by more, nearly always falling short, and sometimes had the wrong sign.", "Doping only moves the Fermi level in the static crystal's bands, which is crude at 10²¹ per cm³. Phonon drag and polarons are left out, and whether the crystal can be so doped or so heated isn't calculated.", "The remaining notes are on the crystal's structure and ground state.", "The gap in r²SCAN is typically 20 to 30% too narrow, by our tests."], "caution": "Some of these results are doubtful; see the notes after them.", "values": {"net_doping_per_cm3": [1e+18, 1e+19, 1e+20, 1e+21], "seebeck_coefficient_microvolt_per_K": {"300 K": [802, 603, 406, 218], "600 K": [861, 663, 464, 266], "900 K": [879, 681, 482, 283]}, "seebeck_coefficient_with_scattering_by_density_of_states_microvolt_per_K": {"300 K": [690, 492, 298, 140], "600 K": [849, 651, 454, 268], "900 K": [891, 692, 494, 298]}, "conductivity_over_relaxation_time_1e18_per_ohm_m_s": {"300 K": [0.0041, 0.041, 0.4, 3.6], "600 K": [0.003, 0.03, 0.29, 2.8], "900 K": [0.0025, 0.025, 0.25, 2.5]}, "fermi_level_below_the_valence_band_top_eV": {"300 K": [-0.17, -0.11, -0.05, 0.01], "600 K": [-0.41, -0.29, -0.17, -0.05], "900 K": [-0.66, -0.48, -0.3, -0.11]}, "conductivity_mass_in_electron_masses": {"300 K": [6.9, 6.9, 7.0, 7.8], "600 K": [9.5, 9.5, 9.6, 9.9], "900 K": [11, 11, 11, 11]}, "seebeck_mass_in_electron_masses": {"300 K": [11, 11, 11, 11], "600 K": [8.6, 8.6, 8.6, 8.3], "900 K": [6.6, 6.6, 6.6, 6.4]}, "highest_power_factor_over_relaxation_time_1e10_W_per_m_K2_s": {"300 K": 17, "600 K": 20, "900 K": 20}, "doping_at_that_power_factor_per_cm3": {"300 K": 1e+21, "600 K": 1e+21, "900 K": 1e+21}, "seebeck_coefficient_at_that_power_factor_microvolt_per_K": {"300 K": 218, "600 K": 266, "900 K": 283}, "gap_of_these_bands_eV": 5.52}, "structure": {"cell": {"a": 8.331}, "sites": [["Mg", "8c", 0.177, 0.177, 0.177], ["P", "12d", 0.25, 0.5, 0], ["N", "24g", 0.1436, 0.1436, 0.4202], ["Se", "2a", 0, 0, 0]], "relaxed_in": "r²SCAN", "starting_structure": "a guess, made by putting other elements into another crystal's structure, and relaxing or resizing it with learned potentials"}, "ground_state": {"method": "r²SCAN", "program": "dft", "energy_above_hull_meV_per_atom": 0, "magnetic_order": "none"}, "notes_on_the_results": {"notes": ["The holes are so heavy that they may hop rather than move in bands, which the calculation assumes.", "The bands have a gap of 5.52 eV, against a gap of 5.55 eV without spin–orbit coupling.", "Within 0.3 eV of their top, the valence bands have maxima at Γ (one valley, shared by 2 bands), at H (one valley, 0.06 eV lower), at P (2 valleys, 0.06 eV lower), at Γ (one valley, 0.07 eV lower) and further off at other points. Valleys with a barrier of under 15 meV between them count as one.", "The highest power factor is sought among the dopings of 10¹⁷ to 10²¹ per cm³ that give the coefficient the carriers' own sign, and leave the Fermi level within 0.5 eV of the gap. At 300, 600 and 900 K it is still rising at one of those limits."]}, "run_times": {"this_property": ["r²SCAN+SOC single point with band energies, 3 runs (23 atoms, 32 k-points): from 14 s (bands at 8 k-points) to 38 s (bands at 57 k-points) on 16 vCPUs (AMD EPYC), summing to 68 s.", "BoltzTraP2, band interpolation and Boltzmann transport (23 atoms, 32 bands, 43 irreducible k-points): 10 s on 4 vCPUs (Intel Xeon).", "BoltzTraP2, band interpolation and search for valleys (23 atoms, 32 bands, 43 irreducible k-points): 2 s on 4 vCPUs (Intel Xeon).", "Together these used 19 vCPU-minutes."]}}